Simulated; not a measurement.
{"step": "Ti(CH3)2Cp2* + H* → Ti(CH3)Cp2* + CH4*", "abbreviations": {"Cp": "cyclopentadienyl, C5H5"}, "face": "Al₃Ti(110)", "about": "Part of a network of reactions for the thermal atomic layer deposition of Al3Ti on itself. The slab was cut from the crystal at rev-vdW-DF2's lattice (a = 3.833, c = 8.610 Å), and is 8.1 Å thick, with its lowest 57% of atoms held and Al outermost. In rev-vdW-DF2 it had the lowest surface energy of 23 endings of 9 low-index faces that aren't polar, each in its smallest cell, at chemical potentials midway between those of the film's equilibria with its two neighbouring solids. In rev-vdW-DF2's tests of this slab with Cl, CO and an adatom, a finer k-mesh than the energies' moved an energy of adsorption by up to 0.03 eV (1.9%), a wider cell (where the site was the same) by 0.007 eV (0.5%), and more held layers by 0.07 eV (4.5%), where the percentages are of those energies' mean size.", "method": "Plane-wave PAW DFT in our DFT code. rev-vdW-DF2 made the structures and vibrations, from starts that learned potentials proposed, and r²SCAN+rVV10, optB88-vdW and RPBE are single points on those structures. optB88-vdW is close kin to rev-vdW-DF2, so their agreement shows little, and RPBE has no dispersion, so it binds large fragments too weakly. A star marks what is adsorbed. Each fragment is alone in its cell on a clean face, where a film that grows is crowded and rough. Energies are electronic, with no zero-point energy unless they say so. The slab is Al88Ti24, with its lowest 64 atoms held, in a cell of 1.87 nm² by 30 Å, with a dipole correction. Its k-mesh is 2×2 shifted for structures and 2×2 shifted for energies, which are extrapolated from a Gaussian smearing of 0.2 eV. Each energy had a search for lower electronic states. rev-vdW-DF2's also tested for a magnet, and the other methods have spin only where it found one. Wavenumbers are with the slab held still, so by the reduced mass the stretch of a bond to one of its atoms is too low, by up to about half where that atom is much the lighter. Reactants and products are each at their lowest found, and apart, from runs that aren't among those timed here. For a metal complex that any cycle doses, a whole silane, H2, O2, O3 and N2O, that is only among the forms in which it lands from the gas. Atoms count as bonded within 1.22 times the sum of their covalent radii plus 0.1 Å, and hollows of different stacking aren't told apart.", "search": "The learned potential PET-MAD began 18 scans and 40 guesses with the bonds half made, and refined the lowest, which it also tried at 24 other places. Another learned potential climbed from 32 copies of the lowest tops. DFT tried 2 of the lowest paths, and a lower one may exist. Moves between sites and conformers are taken to be faster than the step. One calculator jumped between all these structures, which is the likely cause of any warning on its trajectory's energy.", "known_errors": ["Against 15 barriers of small molecules on Ru, Rh, Ir and NiAl, derived from measurements (three are those of functionals that match molecular beams, one of them RPBE), the mean absolute error was 0.41 eV (46% of the mean size) in rev-vdW-DF2, 0.50 (55%) in r²SCAN+rVV10, 0.35 (39%) in optB88-vdW and 0.16 (18%) in RPBE. On average rev-vdW-DF2 put the 7 from the gas 0.56 eV (77%) too low, the 5 splittings on the surface 0.29 eV (31%) too low and the 3 recombinations 0.28 eV (22%) too high. In rev-vdW-DF2, 29 differences between them of over 0.2 eV (0.87 on average) were 58% off, and 86% had the right sign. So rev-vdW-DF2 missed our pass mark (0.2 eV and 25%, with differences under 50% off and 85% right in sign). RPBE met it. Trends between faces are barely tested. No measured case had a halogen, a precursor or a large ligand, or was on Mo or a silicide.", "In all 26 whole reactions that were checked against tabulated enthalpies (of metal halides, carbonyls and RuO₄), all four methods put the way from the gaseous precursor to the film too far uphill, by a mean 1.6 to 1.9 eV a molecule (47% to 57% of the mean size). Their spread doesn't show this error, and how it's shared among the steps is unknown.", "A random 162 steps were searched again on PET-MAD alone, about three times as hard and from another seed. In rev-vdW-DF2 its top was over 0.1 eV lower (about 14% of a typical barrier) in 24, and that much higher in 11. Only 10 of the lower ones were converged saddles that lead to the products, and those were at most 0.5 eV lower.", "As a test of the program alone, VASP made r²SCAN+rVV10 single points on the same structures for 1099 steps of smaller fragments without spin. Its barriers differed from our DFT code's by a mean 0.004 eV (0.6% of their mean size), and by at most 0.03."], "outcome": "The top is a saddle that was converged on DFT's forces, with a negative curvature along its mode. DFT relaxations from its two sides gave the structures before and after it. Those could stop at 0.05 eV/Å, so either may be a shelf and no true minimum.", "top_above_the_reactants_eV": {"rev-vdW-DF2": 1.36, "r²SCAN+rVV10": 1.27, "optB88-vdW": 1.38, "RPBE": 1.27, "range": "0.11 eV, 8% of their mean size (0.11 eV without RPBE)"}, "reaction_energy_eV": {"rev-vdW-DF2": -0.89, "r²SCAN+rVV10": -0.79, "optB88-vdW": -0.82, "RPBE": -0.67, "range": "0.22 eV, 28% of their mean size (0.10 eV without RPBE)", "signs": "agree"}, "rates": {"about": "By transition-state theory, at kT/h over the highest in free energy of the top and the two sides, with no tunnelling, diffusion or count of equivalent paths. Where two fragments meet, a constant is per site, and is to be multiplied by both coverages. The adsorbate's atoms vibrate harmonically on a rigid slab, with imaginary modes and those under 50 cm⁻¹ raised to that, which understates the entropy of what is loosely bound.", "°C": [200, 300, 400], "forward": {"rev-vdW-DF2_zero_point_change_to_the_top_eV": -0.08, "rev-vdW-DF2_prefactor_over_the_top_at_300_°C_per_s": "2.1e+13", "log10_rate_constant_per_s": {"rev-vdW-DF2": [-0.5, 2.0, 3.8], "r²SCAN+rVV10": [0.5, 2.8, 4.5], "optB88-vdW": [-0.6, 1.9, 3.7], "RPBE": [0.6, 2.9, 4.5], "range": [1.2, 1.0, 0.8], "range_without_RPBE": [1.1, 0.9, 0.8]}}, "backward": {"rev-vdW-DF2_zero_point_change_to_the_top_eV": -0.16, "rev-vdW-DF2_prefactor_over_the_top_at_300_°C_per_s": "1.4e+11", "log10_rate_constant_per_s": {"rev-vdW-DF2": [-11.2, -7.2, -4.5], "r²SCAN+rVV10": [-9.1, -5.5, -3.0], "optB88-vdW": [-10.6, -6.8, -4.1], "RPBE": [-7.8, -4.5, -2.1], "range": [3.4, 2.7, 2.4], "range_without_RPBE": [2.1, 1.7, 1.5]}}}, "in_rev-vdW-DF2": {"apart": {"Ti(CH3)2Cp2*": "no bond to the slab", "H*": "H to 2 Al and 1 Ti", "Ti(CH3)Cp2*": "Ti to 2 Al; C to 1 Al", "CH4*": "no bond to the slab"}, "along_the_path": {"before": {"eV_against_the_top_on_the_structures_mesh": -1.2, "parting_Ti1–C6_Å": 2.2, "forming_C6–H30_Å": 3.4, "bonded": "C to 1 Al; H to 2 Al and 1 Ti"}, "top": {"eV_against_the_top_on_the_structures_mesh": 0.0, "parting_Ti1–C6_Å": 2.42, "forming_C6–H30_Å": 1.61, "bonded": "C to 1 Al; H to 1 Al"}, "after": {"eV_against_the_top_on_the_structures_mesh": -1.62, "parting_Ti1–C6_Å": 4.78, "forming_C6–H30_Å": 1.1, "bonded": "C to 1 Al"}}, "at_the_top": {"bonds_to_the_slab_Å": {"C2–Al(s)": [2.07], "H30–Al(s)": [2.01]}, "own_bonds_Å": {"Ti1–C2": 2.62, "Ti1–C6": 2.42, "Ti1–C10": 2.38, "Ti1–C12": 2.42, "C10–C12": 1.41, "Ti1–C14": 2.4, "C12–C14": 1.42, "Ti1–C16": 2.36, "C14–C16": 1.42, "Ti1–C18": 2.36, "C10–C18": 1.42, "C16–C18": 1.42, "Ti1–C20": 2.42, "Ti1–C22": 2.38, "C20–C22": 1.41, "Ti1–C24": 2.35, "C22–C24": 1.43, "Ti1–C26": 2.37, "C24–C26": 1.42, "Ti1–C28": 2.41, "C20–C28": 1.42, "C26–C28": 1.43}, "bader_charge_e": -0.86, "bader_charges_e": {"Ti1": 1.52, "C2": -0.69, "C6": -0.35, "C10": -0.14, "C12": -0.12, "C14": -0.14, "C16": -0.14, "C18": -0.13, "C20": -0.11, "C22": -0.14, "C24": -0.13, "C26": -0.15, "C28": -0.15}, "work_function_eV": {"clean": 4.31, "with_it": 3.48}, "moment_of_the_cell_μB": 0.88, "largest_move_of_a_slab_atom_Å": 0.23, "wavenumbers_cm-1": "1316i 34 44 45 50 63 69 69 87 94 171 195 204 215 228 251 255 275 288 318 346 367 386 417 491 547 592 594 598 599 669 744 778 783 792 797 814 824 829 830 831 832 863 883 886 898 898 905 944 1001 1005 1013 1016 1019 1054 1056 1058 1061 1125 1128 1251 1253 1320 1329 1359 1361 1368 1369 1371 1390 1422 1425 1435 1436 2933 2985 3048 3081 3092 3118 3128 3132 3134 3141 3142 3146 3153 3155 3157 3175", "structure_Å": "Ti1 0.00 0.00 4.47; C2 0.77 1.23 2.29; H3 1.49 0.43 2.53; H4 -0.29 0.98 2.46; H5 1.06 2.19 2.74; C6 -0.41 -1.71 2.80; H7 -1.14 -1.04 2.37; H8 0.63 -1.66 2.48; H9 -0.75 -2.56 3.40; C10 1.69 0.52 6.06; H11 1.69 1.49 6.56; C12 2.38 0.21 4.86; H13 2.99 0.90 4.28; C14 2.11 -1.14 4.54; H15 2.49 -1.68 3.67; C16 1.26 -1.68 5.55; H17 0.89 -2.70 5.60; C18 1.02 -0.65 6.49; H19 0.42 -0.75 7.39; C20 -2.41 -0.24 4.51; H21 -2.91 -1.09 4.05; C22 -1.93 -0.17 5.83; H23 -2.01 -0.96 6.58; C24 -1.36 1.12 6.02; H25 -0.92 1.49 6.95; C26 -1.46 1.83 4.81; H27 -1.11 2.85 4.62; C28 -2.11 0.98 3.87; H29 -2.36 1.24 2.83; H30 -0.58 -2.54 1.43; Al(s) 0.79 1.34 0.22; Al(s) 0.24 -3.70 0.02"}}, "notes": ["Ti(CH3)2Cp2* is taken as it lands from the gas, with no full bond from its Ti to the slab. A form with one may be much lower, and may be the one in which it lands on another face.", "Whatever has over nine atoms other than H is in a wider cell than the rest. Each energy is taken against its own cell's clean slab."], "doubts": ["Some of these results are doubtful; see the notes after them."], "notes_on_the_results": {"doubts": ["The top has a moment in r²SCAN+rVV10 that differs from rev-vdW-DF2's by over 2 μB, so that energy may include the slab's own magnetism."]}, "run_times": ["a search for a fragment's poses with the learned potential PET-MAD (141 atoms): 1,487 s on 16 vCPUs (AMD EPYC).", "a search for a step's saddles with the learned potential PET-MAD (142 atoms): 4,913 s on 16 vCPUs (AMD EPYC).", "rev-vdW-DF2 search for a saddle and its ends in our DFT code, with the learned potential PET-MAD choosing the steps, 2 runs (142 atoms): 869 to 15,914 s each on 16 vCPUs (AMD EPYC, Intel Xeon).", "rev-vdW-DF2 relaxation of a slab in our DFT code (112 atoms): 39 s on 16 vCPUs (AMD EPYC).", "rev-vdW-DF2 single point on a slab in our DFT code, with a search for lower electronic states, 3 runs (112 to 142 atoms): 28 to 284 s each on 16 vCPUs (AMD EPYC).", "r²SCAN+rVV10 single point on a slab in our DFT code, with a search for lower electronic states, 2 runs (112 to 142 atoms): 76 to 1,137 s each on 16 vCPUs (AMD EPYC).", "optB88-vdW single point on a slab in our DFT code, with a search for lower electronic states, 2 runs (112 to 142 atoms): 32 to 322 s each on 16 vCPUs (AMD EPYC, Intel Xeon).", "RPBE single point on a slab in our DFT code, with a search for lower electronic states, 2 runs (112 to 142 atoms): 31 to 209 s each on 16 vCPUs (AMD EPYC, Intel Xeon).", "searches for saddles and their ends with a learned potential, and not DFT (142 atoms): 33 s on one shared H100.", "rev-vdW-DF2 force constants of an adsorbate by finite differences in our DFT code, 5 runs (142 atoms): 1,967 to 4,571 s each on 16 vCPUs (AMD EPYC, Intel Xeon)."]}